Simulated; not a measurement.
{"step": "(CH3)3CNH* → (CH3)3CN* + H*", "face": "tetragonal MoSi₂(112)", "about": "Part of a network of reactions for the thermal atomic layer deposition of MoSi2 on itself. The slab was cut from the crystal at rev-vdW-DF2's lattice (a = 3.215, c = 7.867 Å), and is 8.3 Å thick, with its lowest 57% of atoms held and Si outermost. In rev-vdW-DF2 it had the lowest surface energy of 19 endings of 9 low-index faces that aren't polar, each in its smallest cell, at chemical potentials midway between those of the film's equilibria with its two neighbouring solids. In rev-vdW-DF2's tests of this slab with Cl, CO and an adatom, a finer k-mesh than the energies' moved an energy of adsorption by up to 0.02 eV (1.8%), a wider cell (where the site was the same) by 0.03 eV (2.3%), and more held layers by 0.09 eV (7.4%), where the percentages are of those energies' mean size. Its outer atoms shift off their symmetric places, in patterns that lie within 0.02 eV a cell of one another. The film is taken to be this form of the crystal, though it may grow in another, or be amorphous.", "method": "Plane-wave PAW DFT in our DFT code. rev-vdW-DF2 made the structures and vibrations, from starts that learned potentials proposed, and r²SCAN+rVV10, optB88-vdW and RPBE are single points on those structures. optB88-vdW is close kin to rev-vdW-DF2, so their agreement shows little, and RPBE has no dispersion, so it binds large fragments too weakly. A star marks what is adsorbed. Each fragment is alone in its cell on a clean face, where a film that grows is crowded and rough. Energies are electronic, with no zero-point energy unless they say so. The slab is Mo24Si60, with its lowest 48 atoms held, in a cell of 1.24 nm² by 25 Å, with a dipole correction. Its k-mesh is 2×2 shifted for structures and 3×3 for energies, which are extrapolated from a Gaussian smearing of 0.2 eV. Each energy had a search for lower electronic states. rev-vdW-DF2's also tested for a magnet, and the other methods have spin only where it found one. Wavenumbers are with the slab held still, so by the reduced mass the stretch of a bond to one of its atoms is too low, by up to about half where that atom is much the lighter. Reactants and products are each at their lowest found, and apart, from runs that aren't among those timed here. Atoms count as bonded within 1.22 times the sum of their covalent radii plus 0.1 Å, and hollows of different stacking aren't told apart.", "search": "The learned potential PET-MAD began 18 scans and 40 guesses with the bonds half made, and refined the lowest, which it also tried at 24 other places. Another learned potential climbed from 32 copies of the lowest tops. DFT tried 3 of the lowest paths, and a lower one may exist. Moves between sites and conformers are taken to be faster than the step. One calculator jumped between all these structures, which is the likely cause of any warning on its trajectory's energy.", "known_errors": ["Against 15 barriers of small molecules on Ru, Rh, Ir and NiAl, derived from measurements (three are those of functionals that match molecular beams, one of them RPBE), the mean absolute error was 0.41 eV (46% of the mean size) in rev-vdW-DF2, 0.50 (55%) in r²SCAN+rVV10, 0.35 (39%) in optB88-vdW and 0.16 (18%) in RPBE. On average rev-vdW-DF2 put the 7 from the gas 0.56 eV (77%) too low, the 5 splittings on the surface 0.29 eV (31%) too low and the 3 recombinations 0.28 eV (22%) too high. In rev-vdW-DF2, 29 differences between them of over 0.2 eV (0.87 on average) were 58% off, and 86% had the right sign. So rev-vdW-DF2 missed our pass mark (0.2 eV and 25%, with differences under 50% off and 85% right in sign). RPBE met it. Trends between faces are barely tested. No measured case had a halogen, a precursor or a large ligand, or was on Mo or a silicide.", "A random 162 steps were searched again on PET-MAD alone, about three times as hard and from another seed. In rev-vdW-DF2 its top was over 0.1 eV lower (about 14% of a typical barrier) in 24, and that much higher in 11. Only 10 of the lower ones were converged saddles that lead to the products, and those were at most 0.5 eV lower.", "As a test of the program alone, VASP made r²SCAN+rVV10 single points on the same structures for 1099 steps of smaller fragments without spin. Its barriers differed from our DFT code's by a mean 0.004 eV (0.6% of their mean size), and by at most 0.03."], "outcome": "The top is a saddle that was converged on DFT's forces, with a negative curvature along its mode. DFT relaxations from its two sides gave the structures before and after it. Those could stop at 0.05 eV/Å, so either may be a shelf and no true minimum.", "top_above_the_reactants_eV": {"rev-vdW-DF2": 1.44, "r²SCAN+rVV10": 1.5, "optB88-vdW": 1.5, "RPBE": 1.88, "range": "0.44 eV, 28% of their mean size (0.06 eV without RPBE)"}, "reaction_energy_eV": {"rev-vdW-DF2": -0.22, "r²SCAN+rVV10": -0.21, "optB88-vdW": -0.23, "RPBE": 0.26, "range": "0.49 eV, 213% of their mean size (0.02 eV without RPBE)", "signs": "differ, but only by RPBE's"}, "rates": {"about": "By transition-state theory, at kT/h over the highest in free energy of the top and the two sides, with no tunnelling, diffusion or count of equivalent paths. Where two fragments meet, a constant is per site, and is to be multiplied by both coverages. The adsorbate's atoms vibrate harmonically on a rigid slab, with imaginary modes and those under 50 cm⁻¹ raised to that, which understates the entropy of what is loosely bound.", "°C": [200, 300, 400], "forward": {"rev-vdW-DF2_zero_point_change_to_the_top_eV": -0.19, "rev-vdW-DF2_prefactor_over_the_top_at_300_°C_per_s": "2.1e+12", "log10_rate_constant_per_s": {"rev-vdW-DF2": [-1.0, 1.3, 3.0], "r²SCAN+rVV10": [-1.6, 0.8, 2.6], "optB88-vdW": [-1.6, 0.8, 2.6], "RPBE": [-5.7, -2.5, -0.3], "range": [4.7, 3.8, 3.3], "range_without_RPBE": [0.6, 0.5, 0.4]}}, "backward": {"rev-vdW-DF2_zero_point_change_to_the_top_eV": -0.08, "rev-vdW-DF2_prefactor_over_the_top_at_300_°C_per_s": "1.7e+13", "log10_rate_constant_per_s": {"rev-vdW-DF2": [-3.7, -0.7, 1.4], "r²SCAN+rVV10": [-4.2, -1.1, 1.1], "optB88-vdW": [-4.4, -1.2, 1.0], "RPBE": [-3.2, -0.3, 1.8], "range": [1.2, 0.9, 0.8], "range_without_RPBE": [0.7, 0.5, 0.4]}}}, "in_rev-vdW-DF2": {"apart": {"(CH3)3CNH*": "N to 1 Si", "(CH3)3CN*": "N to 1 Mo and 2 Si", "H*": "H to 1 Si"}, "along_the_path": {"before": {"eV_against_the_top_on_the_structures_mesh": -1.15, "parting_N14–H15_Å": 1.03, "bonded": "N to 1 Mo and 1 Si"}, "top": {"eV_against_the_top_on_the_structures_mesh": 0.0, "parting_N14–H15_Å": 1.59, "bonded": "N to 1 Mo and 1 Si; H to 1 Si"}, "after": {"eV_against_the_top_on_the_structures_mesh": -0.46, "parting_N14–H15_Å": 2.62, "bonded": "N to 1 Mo and 1 Si; H to 2 Si"}}, "at_the_top": {"bonds_to_the_slab_Å": {"N14–Si(s)": [1.71], "N14–Mo(s)": [2.3], "H15–Si(s)": [1.75]}, "own_bonds_Å": {"C1–C5": 1.54, "C5–C6": 1.53, "C5–C10": 1.53, "C5–N14": 1.48}, "bader_charge_e": -1.23, "bader_charges_e": {"C1": 0.02, "C5": 0.36, "C6": 0.02, "C10": 0.01, "N14": -1.49}, "work_function_eV": {"clean": 4.58, "with_it": 4.17}, "d_band_centre_of_the_bonded_atoms_when_clean_eV": -0.28, "largest_move_of_a_slab_atom_Å": 0.45, "wavenumbers_cm-1": "1090i 52 63 91 175 228 232 266 281 300 365 381 474 494 602 724 779 891 901 927 971 1001 1014 1114 1161 1194 1206 1340 1342 1370 1417 1421 1423 1440 1445 1452 2921 2924 2931 2988 2990 2996 3000 3005 3014", "structure_Å": "C1 0.00 0.00 3.04; H2 0.06 -1.07 2.79; H3 -1.00 0.37 2.75; H4 0.11 0.10 4.13; C5 1.10 0.79 2.31; C6 2.48 0.25 2.72; H7 2.58 -0.81 2.43; H8 3.29 0.82 2.24; H9 2.61 0.33 3.81; C10 0.98 2.27 2.67; H11 1.79 2.86 2.20; H12 1.06 2.40 3.76; H13 0.02 2.68 2.34; N14 0.88 0.61 0.85; H15 -0.61 0.95 0.39; Mo(s) 1.98 1.24 -1.07; Si(s) 0.77 -0.82 -0.07; Si(s) -2.02 0.34 -0.45"}}, "run_times": ["a search for a fragment's poses with the learned potential PET-MAD (99 atoms): 1,121 s on 16 vCPUs (AMD EPYC).", "a search for a step's saddles with the learned potential PET-MAD (99 atoms): 1,115 s on 16 vCPUs (AMD EPYC).", "rev-vdW-DF2 search for a saddle and its ends in our DFT code, with the learned potential PET-MAD choosing the steps (99 atoms): 523 s on 16 vCPUs (AMD EPYC).", "rev-vdW-DF2 relaxation of a slab in our DFT code (84 atoms): 23 s on 16 vCPUs (AMD EPYC).", "rev-vdW-DF2 single point on a slab in our DFT code, with a search for lower electronic states, 3 runs (84 to 99 atoms): 16 to 328 s each on 16 vCPUs (AMD EPYC).", "r²SCAN+rVV10 single point on a slab in our DFT code, with a search for lower electronic states, 2 runs (84 to 99 atoms): 92 to 93 s each on 16 vCPUs (AMD EPYC).", "optB88-vdW single point on a slab in our DFT code, with a search for lower electronic states, 2 runs (84 to 99 atoms): 29 to 71 s each on 16 vCPUs (AMD EPYC).", "RPBE single point on a slab in our DFT code, with a search for lower electronic states, 2 runs (84 to 99 atoms): 41 to 46 s each on 16 vCPUs (AMD EPYC).", "searches for saddles and their ends with a learned potential, and not DFT (99 atoms): 26 s on one shared H100.", "rev-vdW-DF2 force constants of an adsorbate by finite differences in our DFT code, 3 runs (99 atoms): 375 to 630 s each on 16 vCPUs (AMD EPYC)."]}